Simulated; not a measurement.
{"material": "amorphous LaAlO₃", "defect": "N in place of O", "method": "These results are calculated by density functional theory, in the hybrid HSE06 unless a key names another functional. The film is modelled by 6 periodic cells, with no surface, which were chosen from 8 for a low energy and a wide gap. First the learned potential PET-MAD-S 1.6 quenched them from the melt at about 60 K/ps, with springs to keep hot anions from pairing. r²SCAN then aged each by keeping whichever of over 100 local disturbances lowered it, and r²SCAN+rVV10 relaxed it to zero stress. Plain r²SCAN then relaxed its atoms once more. Each site is a random O atom of a cell. The film only relaxes about the defect, and isn't melted or annealed with it, so an impurity that was there during growth may be bonded otherwise. Our plane-wave PAW DFT code relaxed each charge at fixed volume and spin, first in r²SCAN (500 eV) from distorted starts and from the neighbouring charges' structures, and then in HSE06 (450 eV) from the best of those, at the k-point (¼, ¼, ¼), with Γ too for the band edges. Spin–orbit coupling and zero-point motion are left out. Charged cells have Kumagai and Oba's correction, and vertical levels that of Gake et al., both in our own code, with the film's dielectric constants from perturbation theory in r²SCAN, at Γ in one to three of its cells.", "known_error": "In our tests, mostly on vacancies, H and main-group guests in oxides and nitrides, a site's thermodynamic level in HSE06 moved by 0.05 eV in VASP at the same structures (root mean square), by 0.2 in a cell four times as large, and by 0.2 with 60% more starts, which moved a mean of six sites by 0.1. Most hardly moved, and a few by 1 eV or more. Those starts moved HSE06's vertical levels by 0.4 eV, and formation energies in both HSE06 and r²SCAN by 0.2, apart from two sites in Si₃N₄. Where we compared them, HSE06's gaps of such cells lay from about 1.5 eV under measured ones (SiO₂ and AlN) to about 1 over (Nb₂O₅), so whether a level near an edge is in a real film's gap isn't settled.", "check_against_measurements": "In HSE06, eleven vertical levels in amorphous oxides were 0.9 eV from measured absorption, photoemission and detrapping energies (root mean square), which misses our bar of 0.6, though an absorption also has the attraction that these leave out. The error in a change was 1.2 eV, against 2.1 for predicting none. HSE06's thermodynamic levels in two silicate glasses failed against redox potentials in melts: under 80% of pairs were in order, and changes were worse than predicting none. A melt compensates each charge and these cells don't, and the errors follow the defect's charge, by about 1 eV for each unit.", "definitions": "A level is the Fermi level at which two relaxed charges are equal in energy, whatever barrier lies between them. A vertical level keeps the atoms of its first charge, and has no attraction between electron and hole. Each method's edges are its own highest filled and lowest empty levels of the same cell with nothing added. They can be tail states, and they and the film's own traps can lie on the miscoordinated atoms that a fast quench leaves. U is the level at which a charge gains an electron less that at which it loses one. It is given only at sites where every carrier is on or beside the defect, so its mean needn't be the difference of the mean levels. A carrier counts as spread if under about half of it lies in a sphere of 15 atoms' volume. So small a cell can't hold a shallow, hydrogen-like state. A state with no unpaired electron is spin-restricted. Each method has its own state of each charge, which is the lowest that it found, except that one with a spread carrier has to be 0.7 eV lower to count, and one with a carrier trapped elsewhere 0.5 eV. Charges that weren't tried can be lower, as the film itself can trap further carriers. A bond is any contact within 0.45 Å of the covalent radii's sum that no third atom bridges at over 80°. Formation energies have the Fermi level at the method's own valence edge, and exchange atoms with N₂ molecules and O₂ molecules. They leave out what the glass itself gained, where undoing the defect shows a gain. An atom's spin or share is that in its Voronoi cell.", "charges_tried": ["+1", "0", "−1"], "site": "4 of 6", "place_angstrom": [4.31, 0.71, 10.6], "bonds_of_the_O_that_was_there_in_r2scan": "Al at 1.79, Al at 1.79, Al at 2.04 Å", "the_host_cells_atoms_by_number_of_bonds_in_r2scan": {"Al": {"4": 18, "5": 3}, "La": {"5": 1, "6": 6, "7": 10, "8": 4}, "O": {"3": 24, "4": 37, "5": 2}}, "structure_before_relaxing_made_from_the_r2scan_host": {"lattice_angstrom": [[11.902, 0.351, 0.035], [0.346, 11.219, -0.423], [0.026, -0.409, 11.36]], "positions_angstrom": {"Al1": [9.3, 8.89, 8.03], "Al2": [11.75, 7.16, 7.25], "Al3": [11.86, 4.49, 6.2], "Al4": [4.35, 1.67, 6.8], "Al5": [8.43, 8.56, 0.82], "Al6": [2.98, 4.96, 9.39], "Al7": [7.0, 9.37, 9.69], "Al8": [3.85, 4.18, 2.3], "Al9": [6.9, 2.57, 5.66], "Al10": [3.5, 7.81, 3.26], "Al11": [11.81, 8.93, 9.89], "Al12": [4.44, 10.61, 8.64], "Al13": [4.52, 2.49, 10.44], "Al14": [7.47, 3.2, 0.11], "Al15": [6.92, 3.77, 2.6], "Al16": [9.24, 3.97, 4.76], "Al17": [11.14, 1.96, 3.05], "Al18": [2.06, 10.48, 10.51], "Al19": [3.44, 1.39, 0.8], "Al20": [4.9, 1.44, 3.65], "Al21": [9.99, 2.93, 9.36], "La22": [5.13, 9.78, 1.43], "La23": [1.77, 1.89, 4.65], "La24": [2.36, 7.33, 0.39], "La25": [8.06, 5.72, 7.54], "La26": [3.8, 4.68, 5.91], "La27": [9.76, 8.42, 4.97], "La28": [6.03, 10.13, 5.41], "La29": [9.62, 0.05, 11.1], "La30": [11.67, 9.86, 2.2], "La31": [1.97, 9.15, 6.77], "La32": [8.18, 0.57, 3.15], "La33": [9.5, 5.98, 2.02], "La34": [11.05, 5.88, 10.09], "La35": [6.25, 5.96, 11.46], "La36": [5.01, 7.25, 8.21], "La37": [10.38, 0.74, 6.16], "La38": [7.34, 1.38, 8.5], "La39": [1.22, 1.65, 8.37], "La40": [0.93, 6.02, 3.69], "La41": [6.2, 6.78, 4.0], "La42": [1.05, 3.59, 0.58], "O43": [6.67, 6.02, 9.24], "O44": [5.27, 9.36, 9.53], "O45": [6.36, 11.12, 3.05], "O46": [8.87, 2.27, 10.58], "O47": [7.46, 8.31, 5.11], "O48": [4.96, 0.54, 7.99], "O49": [7.23, 2.28, 1.58], "O50": [0.37, 2.91, 2.79], "O51": [3.19, 5.73, 7.82], "O52": [6.2, 2.88, 10.28], "O53": [7.64, 4.69, 0.99], "O54": [12.26, 10.57, 10.26], "O55": [4.11, 6.01, 10.33], "O56": [9.74, 10.0, 6.77], "O57": [2.66, 10.66, 8.82], "O58": [8.08, 4.72, 3.63], "O59": [3.86, 3.14, 0.79], "O60": [9.28, 10.05, 1.13], "O61": [11.23, 5.34, 0.81], "O62": [9.39, 4.5, 8.97], "O63": [1.52, 5.15, 10.35], "O64": [2.8, 2.41, 6.84], "O65": [12.05, 8.43, -0.02], "O66": [2.43, 5.17, 1.93], "O67": [9.97, 7.36, 7.38], "O68": [11.64, 3.03, 9.91], "O69": [3.3, 3.22, 9.47], "O70": [9.7, 1.56, 8.29], "O71": [3.51, 6.43, 4.32], "O72": [8.2, 3.64, 6.13], "O73": [6.38, 2.58, 3.97], "O74": [10.9, 7.7, 3.02], "O75": [7.8, 10.93, 9.62], "O76": [3.91, 0.74, 2.31], "O77": [11.94, 5.48, 7.62], "O78": [9.17, 7.18, 0.04], "O79": [2.93, 9.75, 0.13], "O80": [1.45, 4.36, 5.23], "O81": [5.48, 4.82, 2.44], "O82": [4.25, 0.88, 5.23], "O83": [11.83, 2.78, 6.47], "O84": [4.68, 8.94, 3.89], "O85": [0.63, 7.84, 8.44], "O86": [10.08, 10.42, 3.91], "O87": [5.85, 6.05, 6.28], "O88": [10.1, 9.11, 9.56], "O89": [1.86, 8.15, 2.77], "O90": [4.45, 7.54, 1.73], "O91": [7.6, 8.51, 8.27], "O92": [3.75, 3.02, 3.64], "O93": [6.97, 8.97, -0.08], "O94": [0.71, -0.14, 6.87], "O95": [4.27, 9.36, 7.08], "O96": [5.56, 2.94, 6.74], "O97": [7.63, 7.64, 2.16], "O98": [1.78, 1.26, 0.33], "O99": [10.35, 1.06, 1.81], "O100": [12.06, 0.73, 3.94], "O101": [12.3, 7.82, 5.73], "O102": [7.41, 0.93, 6.06], "O103": [10.54, 5.09, 5.1], "O104": [9.74, 2.4, 4.11], "N105": [4.31, 0.71, 10.6]}}, "gap_in_hse06_ev": 5.37, "gap_in_r2scan_ev": 4.31, "levels": [{"charges": "+1/0", "above_valence_edge_in_hse06_ev": 1.68, "below_conduction_edge_in_hse06_ev": 3.69, "above_valence_edge_in_r2scan_ev": 0.81}, {"charges": "0/−1", "above_valence_edge_in_hse06_ev": 2.0, "below_conduction_edge_in_hse06_ev": 3.38, "above_valence_edge_in_r2scan_ev": 1.26}], "vertical_levels": [{"from_charge": "0", "to_charge": "−1", "above_valence_edge_in_hse06_ev": 3.85, "below_conduction_edge_in_hse06_ev": 1.52}, {"from_charge": "−1", "to_charge": "0", "above_valence_edge_in_hse06_ev": 0.53, "below_conduction_edge_in_hse06_ev": 4.84}], "u_by_charge_in_hse06_ev": {"0": 0.31}, "states_in_hse06": [{"charge": "+1", "unpaired_electrons": 0, "carriers": "on or beside the defect", "lowest_of_the_charges_tried_at_fermi_levels": "below 1.68 eV", "formation_energy_in_hse06_ev": 3.48, "formation_energy_in_r2scan_ev": 4.3, "correction_included_in_hse06_ev": 0.1, "bonds_of_the_added_N": "O at 1.59, Al at 1.87, Al at 2.05, La at 2.65 Å", "new_bonds_between_anions": ["O98–N105 at 1.59 Å"], "other_minima": [{"uncorrected_energy_over_this_in_hse06_ev": 0.26, "unpaired_electrons": 0}, {"uncorrected_energy_over_this_in_hse06_ev": 1.09, "unpaired_electrons": 2, "carriers": "some trapped elsewhere in the film"}], "unpaired_electrons_tried_in_either_method": [0, 2], "starts": {"HSE06": 3, "r²SCAN": 10}, "largest_force_ev_per_angstrom": 0.054, "relaxed_positions_of_atoms_that_moved_over_0.15_angstrom": {"Al4": [4.41, 1.63, 6.95], "Al8": [3.71, 4.56, 2.55], "Al11": [12.01, 9.13, 9.81], "Al12": [4.43, 10.33, 8.35], "Al13": [4.2, 2.29, 10.88], "Al14": [7.3, 3.16, 0.13], "Al17": [11.35, 1.83, 2.97], "Al18": [2.35, 10.57, 10.36], "Al19": [2.72, 2.01, 2.04], "La22": [4.86, 10.17, 0.91], "La23": [1.75, 1.66, 4.96], "La31": [1.97, 9.16, 6.57], "La34": [10.96, 6.12, 10.08], "La35": [6.16, 6.06, 11.53], "La36": [4.97, 7.07, 8.22], "La39": [1.13, 1.54, 8.42], "La42": [1.07, 3.77, 0.3], "O46": [8.68, 2.3, 10.51], "O48": [5.02, 0.4, 8.03], "O50": [0.97, 2.38, 2.5], "O51": [3.25, 5.5, 7.83], "O52": [5.9, 2.52, 10.49], "O53": [7.51, 4.71, 0.91], "O54": [12.48, 10.79, 10.12], "O57": [2.71, 10.61, 8.59], "O59": [3.61, 3.29, 1.13], "O63": [1.42, 5.26, 10.25], "O64": [2.85, 2.37, 7.04], "O65": [12.07, 8.6, -0.08], "O66": [2.21, 5.32, 1.86], "O68": [11.54, 2.82, 9.97], "O69": [3.04, 3.14, 9.83], "O71": [3.61, 6.04, 3.91], "O73": [6.24, 2.63, 4.04], "O76": [3.52, 0.65, 2.75], "O79": [2.83, 9.62, -0.05], "O84": [4.64, 8.59, 4.22], "O85": [0.75, 7.95, 8.35], "O88": [10.29, 9.27, 9.49], "O90": [4.43, 7.77, 1.62], "O92": [3.52, 3.02, 3.61], "O94": [0.78, -0.08, 6.72], "O95": [4.31, 9.16, 7.01], "O96": [5.65, 2.85, 6.86], "O98": [2.19, 1.31, 0.36], "O99": [10.51, 0.95, 1.76], "O104": [9.98, 2.49, 3.96], "N105": [3.65, 0.52, 11.15]}}, {"charge": "0", "unpaired_electrons": 1, "carriers": "on or beside the defect", "lowest_of_the_charges_tried_at_fermi_levels": "above 1.68 eV and below 2.00 eV", "formation_energy_in_hse06_ev": 5.17, "formation_energy_in_r2scan_ev": 5.11, "bonds_of_the_added_N": "Al at 1.88, Al at 1.90, Al at 2.05 Å", "atoms_with_most_spin": [{"atom": "N105", "spin": 0.87}], "unpaired_electrons_tried_in_either_method": [1], "starts": {"HSE06": 1, "r²SCAN": 14}, "largest_force_ev_per_angstrom": 0.039}, {"charge": "−1", "unpaired_electrons": 0, "lowest_of_the_charges_tried_at_fermi_levels": "above 2.00 eV", "formation_energy_in_hse06_ev": 7.16, "formation_energy_in_r2scan_ev": 6.37, "correction_included_in_hse06_ev": 0.1, "bonds_of_the_added_N": "Al at 1.80, Al at 1.80, Al at 1.84, La at 3.23 Å", "unpaired_electrons_tried_in_either_method": [0], "starts": {"HSE06": 1, "r²SCAN": 7}, "largest_force_ev_per_angstrom": 0.027, "relaxed_positions_of_atoms_that_moved_over_0.15_angstrom": {"Al12": [4.52, 10.85, 9.03], "Al13": [4.53, 2.41, 10.63], "Al19": [3.36, 1.42, 0.97], "La28": [5.86, 10.06, 5.39], "O44": [5.3, 9.31, 9.2], "O51": [3.21, 5.57, 7.82], "O59": [3.76, 3.18, 0.94], "O69": [3.3, 3.13, 9.59], "O71": [3.62, 6.37, 4.19], "O75": [7.86, 10.83, 9.49], "O76": [3.65, 0.78, 2.54], "O84": [4.74, 8.94, 3.69], "O91": [7.7, 8.4, 8.23], "O95": [4.16, 8.9, 6.57], "N105": [4.46, 0.6, 10.94]}}]}